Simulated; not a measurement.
{"formula": "Nd2Co(SO4)2(TeO3)2", "space_group": "P-1", "property": "lattice thermal conductivity", "of": {"temperature_K": 600}, "method": {"name": "the phonons' Boltzmann equation with three-phonon, four-phonon and isotope scattering but none by spins, and wave-like tunnelling between branches, on forces from r²SCAN+U", "program": "Our DFT code, phono3py 4.13 and FourPhonon 1.3, with our own scripts for the force constants", "known_error": "In our tests near 300 K, some in PBEsol, crystals that were too anharmonic for this method or had imaginary modes came out at 0.3 to 4 times the measured value."}, "notes": ["The crystal is taken as perfectly ordered, and any mixing of its elements on one kind of site, as in a solid solution, would usually lower the conductivity, and greatly if their masses differ widely.", "The forces are those of the ferromagnetic state that was calculated, at 0 K. Heat that the spins carry is left out, and so is their scattering of phonons. That scattering would lower the lattice's part, above all where the spins are disordered. In our test at 300 K, MnF₂, MnO and MnTe, and NiO and Fe₂O₃ with a U, came out at 0.7 to 1.4 times their measured conductivities, but Cr₂O₃ at 3.4 times.", "An element's sites are numbered in the order in which the structure lists them.", "Wavevectors q are in the reciprocal axes of the conventional cell.", "Our tests of these vibrations against measurement had no crystal with a partly filled 4f shell in the core.", "The values leave out spin–orbit coupling.", "The remaining notes are on the crystal's structure and ground state.", "Nd is calculated as trivalent, with its 4f electrons held in the core, so their moment and levels are left out. Its PAW file is pslibrary's, regenerated with an added f projector that was set by agreement with VASP.", "VASP's runs for spin–orbit coupling didn't start from the ground state's filling of the orbitals, and with a U they may have ended in others.", "In our tests on oxides, the gap in r²SCAN with a U missed measured ones by 0.5 eV on average, and was about as often too wide as too narrow.", "The ground state's values with spin–orbit coupling are our DFT code's without it, plus the changes that VASP finds in r²SCAN+U, since our DFT code can't add it with our PAW files that hold 4f electrons in the core.", "r²SCAN+U can choose the wrong magnetic order, or give one to a crystal that really has none."], "caution": "Some of these results are doubtful; see the notes after them.", "values": {"conductivity_W_per_m_K": null}, "structure": {"cell": {"a": 5.381, "b": 7.978, "c": 8.253, "alpha": 64.88, "beta": 72.52, "gamma": 86.88}, "sites": [["Nd", "2i", 0.092, 0.2499, 0.518], ["Co", "1a", 0, 0, 0], ["Te", "2i", 0.4777, 0.7347, 0.1542], ["S", "2i", 0.2162, 0.7519, 0.7537], ["O", "2i", 0.0662, 0.5959, 0.7656], ["O", "2i", 0.1183, 0.7806, 0.9257], ["O", "2i", 0.179, 0.919, 0.5883], ["O", "2i", 0.2519, 0.9241, 0.1616], ["O", "2i", 0.2554, 0.5694, 0.3897], ["O", "2i", 0.2824, 0.1891, 0.7606], ["O", "2i", 0.4958, 0.7206, 0.7201]], "relaxed_in": "r²SCAN+U (U = 2.3 eV on Co)", "starting_structure": "a calculated one from the Materials Project"}, "ground_state": {"method": "r²SCAN+U", "program": "our DFT code", "energy_above_hull_meV_per_atom": 0, "magnetic_order_without_4f_moments": "ferromagnetic", "kind_of_order_is_decided_in_this_method": false}, "notes_on_the_results": {"notes": ["Those differ slightly, which adds to the error of any difference between the runs, and can by itself fail a check.", "The conductivity isn't settled, since the calculation gives its phonons a mean width of 14.9% of their frequencies, which is too wide for the method, whose limit is 8%. That width may be the method's error, since the crystal has stiff bonds, with phonons up to 1218 cm⁻¹, and where such bonds swing, as in a molecular ion, this method can overstate four-phonon scattering. Without four-phonon scattering, whose calculated rates are unsure once they are so high, the mean width would be 3.7%. The fitted force constants give no imaginary phonon.", "The solution itself came to 0.79 W/(m K), as a mean over directions. That and the figures below may be far off, and count as no values. In our tests, crystals that were too anharmonic mostly came out at 0.4 to 0.9 times their measured conductivities, but CuI at 4 times. The force constants were fitted to the forces in 142 randomly displaced supercells, with Born charges found by perturbation theory in our DFT code with PBEsol+U, on the crystal as relaxed in that, with a U of 3.32 eV on Co.", "By direction, the solution came to 0.98 W/(m K) along a, 0.71 along b and 0.68 along c.", "The heat capacity is 2.54 MJ/(m³ K). In displacements as large as classical thermal motion's, the cubic forces are 19% of the harmonic ones. The strongest bonds set that figure, which says little of a loosely held atom. Over all the modes, most of which carry little heat, the phonons' widths are on average 14.9% of their frequencies, and would be 3.7% without four-phonon scattering. Four-phonon collisions make 55% of the scattering of those that carry the heat.", "Half of the heat is carried by phonons below 50 cm⁻¹, and nine tenths below 642, in a spectrum that reaches 1218 and whose widest gap runs from 776 to 980. Half is carried by free paths of over 1.3 nm, in modes that hold 1.2% of the heat capacity. Half is carried by phonons that are faster than 2.1 km/s, and half by those that live longer than 0.69 ps. These medians follow whichever modes still carry the heat, so more scattering can raise them.", "By frequency, in steps of 100 cm⁻¹ from zero, the shares of the heat are 61, 12, 11, 2, 3, 1, 5 and 4%, with 1% above 800. By branch, counted from the lowest at each wavevector, the first 6 carry 23, 25, 8, 3, 1 and 1%, and the other 57 together 40%.", "These are the 8 modes with the largest shares of the heat on this mesh of 315 wavevectors, each with its number of equivalent wavevectors, its frequency, speed and lifetime, and their joint share: branch 1 at q = (0, 1/7, 0), ×2, 7 cm⁻¹, 2.9 km/s, 9.2 ps, 3.6%; branch 2 at q = (1/9, 0, 0), ×2, 19 cm⁻¹, 2.7 km/s, 8.3 ps, 3.2%; branch 2 at q = (0, 1/7, 1/5), ×2, 24 cm⁻¹, 2.7 km/s, 5.4 ps, 2.4%; branch 1 at q = (0, 1/7, 1/5), ×2, 18 cm⁻¹, 2.0 km/s, 9.6 ps, 2.3%; branch 2 at q = (1/9, 1/7, 1/5), ×2, 24 cm⁻¹, 2.5 km/s, 6.2 ps, 2.2%; branch 2 at q = (1/9, −1/7, 0), ×2, 26 cm⁻¹, 2.6 km/s, 5.4 ps, 1.8%; branch 2 at q = (0, 1/7, 0), ×2, 16 cm⁻¹, 2.4 km/s, 5.9 ps, 1.7%; branch 3 at q = (0, 0, 1/5), ×2, 36 cm⁻¹, 3.6 km/s, 1.9 ps, 1.4%. The modes nearest Γ also stand for the longer waves that the mesh misses, so their shares, and those of the lowest frequencies, depend on the mesh. The four-phonon rates are sampled at random, so the lifetime and share of a mode that is scattered mostly that way can be far off.", "It would be 101% higher without four-phonon scattering, the same with one isotope of each element, and the same by relaxation times, which treat every collision as resisting the flow. Tunnelling between modes gives 64% of it, or 0.51 W/(m K), which is left out of the shares of the heat above. Our own correction for the longest sound waves, which phono3py's mesh samples poorly, gives 5% of the conductivity. In grains of 100 nm, whose walls scatter every phonon, it is 0.77 W/(m K), or 97% as much. That includes 0.51 W/(m K) of tunnelling, which was calculated again with the walls' scattering added to the modes' widths. Of the heat in those grains, tunnelling aside, half is carried below 54 cm⁻¹ and nine tenths below 651, and the lowest three branches carry 53%. With tunnelling, the conductivity within such a grain is 0.95 W/(m K) along a, 0.69 along b and 0.67 along c. Tunnelling isn't calculated again for the mean values without four-phonon scattering and with one isotope of each element, but is held at 0.51 W/(m K).", "By the fitted force constants, the lowest optical mode at Γ is 53 cm⁻¹, with 57% of its kinetic energy on O (26% on O1 and 26% on O7) and 25% on Nd; and the lowest mode of the waves that double the cell, at q = (0, 1/2, 0), is 18 cm⁻¹, moving the atoms mostly along a, with 33% of its kinetic energy on O (11% on O1 and 10% on O7), 33% on Nd, 19% on Te and 10% on S. Under 40 cm⁻¹ the fit can be off by tens of cm⁻¹, and can hide a weak instability. A mode can be low because its atoms are heavy, so these shares needn't show which atom is held most loosely.", "At 600 K its phonons are strongly damped. Heat then also shifts their frequencies, which is left out, and can change the value by a third or more. The widths and the four-phonon share may be too high, and the conductivity too low, since the crystal has stiff bonds, with phonons up to 1218 cm⁻¹, and where such bonds swing, as in a molecular ion, this method can overstate four-phonon scattering. The 4f levels of Nd, which scatter phonons and hold heat in a real crystal, are left out.", "A separate calculation of its harmonic spectrum, by frozen waves, found no imaginary mode at its own wavevectors.", "The remaining notes are on the crystal's structure and ground state.", "The magnetic order is undecided, since the lowest states are too close to rank with confidence.", "The gap depends on the order: in r²SCAN+U and on the same k-points, another state, with opposed spins and no net moment, has a gap that is 0.10 eV wider."]}, "run_times": {"this_property": ["Drawing of randomly displaced supercells: 3 s on 4 vCPUs (Intel Xeon).", "Our DFT code, r²SCAN+U single point, 144 runs (spin-polarised): from 21 s (63 atoms, 4 k-points) to 7.8 min (105 atoms, 6 k-points) on 16 vCPUs, summing to 3.3 h.", "Our DFT code, r²SCAN+U single point, 2 runs (63 atoms, spin-polarised): 3.2 min (6 k-points) and 9.9 min (4 k-points) on 16 vCPUs (AMD EPYC).", "Our DFT code, PBEsol+U single point, 4 runs (21 atoms, spin-polarised): from 18 s (24 k-points, light settings) to 4.4 min (36 k-points) on 4 vCPUs (AMD EPYC), summing to 5.9 min.", "Our DFT code, PBEsol+U single point (21 atoms, 160 k-points, spin-polarised): 91 s on 16 vCPUs (AMD EPYC).", "Our DFT code, PBEsol+U search for the lowest filling of the orbitals, 2 runs (21 atoms, 12 k-points, spin-polarised, light settings): 21 s to 2.5 min each on 4 vCPUs (AMD EPYC).", "Our DFT code, PBEsol+U relaxation (21 atoms, 36 k-points, spin-polarised, 20 steps): 4.5 min on 16 vCPUs (AMD EPYC).", "Our DFT code, PBEsol+U single point with band energies, 3 runs (21 atoms, 160 k-points, spin-polarised): from 50 s (bands at 15 k-points) to 69 s (bands at 151 k-points) on 16 vCPUs (AMD EPYC), summing to 3.0 min.", "Our DFT code, PBEsol+U DFPT permittivity and Born charges with their ground state (21 atoms, 45 k-points, spin-polarised): 3.4 min on 16 vCPUs (AMD EPYC).", "phono3py and FourPhonon, phonon Boltzmann transport with three-phonon scattering and randomly sampled four-phonon processes, after a fit of force constants to given forces (21 atoms, 315 three-phonon q-points): 17 min on 16 vCPUs (AMD EPYC).", "Together these used 65 vCPU-hours."]}}